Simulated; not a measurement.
{"title": "Ligand exchange on a hydrogen-ended face, on Si₀.₅Ge₀.₅(100)-(2×1), with one H on each dimer atom: MoO₂Cl₂ binds at Si–H and loses Cl as HCl", "sort": "ligand exchange on a hydrogen-ended face", "process": "Steps of this sort occur in a precursor's half-cycle of atomic layer deposition. These molecules and this surface are one of many combinations that were calculated for comparison, and need not be a working process.", "equation": "Si–H* + MoO₂Cl₂ → Si–MoO₂Cl* + HCl", "notation": "A star marks what is bound to the surface.", "surface": "Si₀.₅Ge₀.₅(100)-(2×1), with one H on each dimer atom", "molecules": ["MoO₂Cl₂, dichlorodioxomolybdenum", "HCl, hydrogen chloride"], "series": [{"series": "on several surfaces: MoO₂Cl₂ binds at X–H and loses Cl as HCl", "what_changes": "the surface", "here": "Si₀.₅Ge₀.₅(100)-(2×1), with one H on each dimer atom"}], "method": {"slab": "The slab was cut from the bulk crystal, with 7 atomic layers and an H-capped back. The lowest 2 layers and their H are held. The cell has r²SCAN+rVV10's own lattice constants. The alloy is one random arrangement, with each layer half Ge and every dimer Si–Ge, whereas Ge gathers at a real face. For this record DFT relaxed all but the 32 held atoms of the slab's 80 (Ge₂₈Si₂₈H₂₄), in a periodic cell of 11.07 by 11.07 Å at 90° (1.22 nm²) that is 27.5 Å high.", "dft": "Plane-wave PAW DFT in our DFT code, with a cutoff of 540 eV (around which the plane waves fade out), a 2×2 mesh of k-points shifted from Γ by 0.5 and 0.5 of a step, Gaussian smearing of 0.01 eV and a dipole correction. Each gas is one molecule in a box, at the same cutoff. Structures were converged on r²SCAN+rVV10's own forces, to 0.03 eV/Å unless a doubt says otherwise, by our optimiser, in which a learned potential only chooses the next point. Each energy is then a single point with a search for lower electronic states, magnetic ones included. The values in HSE06-D3(BJ), rev-vdW-DF2 and RPBE are such single points on r²SCAN+rVV10's structures, and not those methods' own minima or saddles. RPBE has no dispersion term, so can put a state that dispersion binds, as it does a large adsorbed molecule, far too high.", "search": "Paths were searched with the potential PET-MAD (PET-MAD-S 1.6, learned from r²SCAN without spin), with D3(BJ) added. From 6 choices of reacting atoms it relaxed 224 poses with the bonds half made, tried to climb from 32 of them to saddles, and drove the bonds from 20 other starts, and found 49 paths, repeats included. The choices were of these sorts: at a SiH bonded to three Ge, with that group's own hydrogen; at a SiH bonded to two Ge and one Si, with that group's own hydrogen; at a SiH bonded to one Ge and two Si, with that group's own hydrogen. A second learned potential made 184 further searches for saddles and relaxed 200 poses of the adsorbed gas. 10 of the lowest paths were then tried in DFT. The record gives one that runs downhill from the gas if there is one, and otherwise the lowest, preferring those without side reactions. Each saddle has a negative curvature in DFT, and was followed down on both sides. A lower path, or another reaction altogether, may exist. Any barrier between the gas and the path's start wasn't searched for in DFT.", "clusters": "A value “on a cluster” is the slab's in HSE06-D3(BJ), plus the named method's less HSE06-D3(BJ)'s on H10Cl2Ge2MoO2Si2, which is cut from each structure around the reacting atoms, with H on its 8 cut bonds. A gas is its own cluster. Those runs are our DFT code's, all-electron and scalar-relativistic, with the functionals in x2c-TZVPPall with added diffuse functions, and with no counterpoise correction. CCSD(T) is on restricted Hartree–Fock orbitals, with a frozen core and frozen natural orbitals, in x2c-TZVPPall, and MP2 adds the step to x2c-QZVPPall with diffuse functions, without extrapolating. Whatever the cluster leaves out, such as most of a molecule's binding by dispersion, stays the hybrid's. As a test of the cut, the change from r²SCAN+rVV10 to HSE06-D3(BJ) in the barrier differs by 0.04 eV between cluster and slab, or 3% of that value.", "zero_point_terms": "They are harmonic, from the vibrations of 11 atoms at and around the reacting bonds, with all the others held. Each is for r²SCAN+rVV10's own states, and needn't suit a method whose value is between others.", "warnings": "The optimiser's points go through the program's interface for dynamics, which can warn of a trajectory's energy whenever the search jumps to an unrelated structure. A real change of electronic state at a given structure shows against its single point, and is then listed as a doubt."}, "known_errors": ["This sort of step hasn't been checked against measurements. Where 17 of our saddles' energies from the gas were set against experiments, mostly for small molecules on silicon and metals, r²SCAN+rVV10 was off by 0.38 eV on average (70% of their mean size), and too low in 16. On the same structures the error was 0.30 eV (55%) in rev-vdW-DF2, 0.28 eV (51%) in RPBE.", "In 97 random steps of this kind, searched with one potential, a second search with twice the tries found a path more than 0.1 eV lower, or one with no barrier, in 16, where barriers averaged 0.9 eV. Three slower ones hadn't ended, and neither search can find a mechanism that wasn't among its routes.", "On our structures, mostly of non-metals, VASP's single points repeated 133 of r²SCAN+rVV10's barriers to 0.008 eV on average (1% of their mean size), and 159 reaction energies to 0.012 eV (1%). A finer k-mesh moved such values by under 0.01 eV on average (under 1%), and by 0.17 eV at most.", "Energies are electronic ones, extrapolated to no smearing, with no zero-point, thermal or entropy terms and no spin–orbit coupling. They hold for this slab and coverage, and the slab's size wasn't varied for this case."], "reacting_bonds": {"site_and_mechanism": "at a SiH bonded to two Ge and one Si, with that group's own hydrogen", "bonds_to_form": ["H73–Cl85", "Mo81–Si49"], "bonds_to_break": ["Si49–H73"], "bonds_free_to_break_or_stay": ["Mo81–Cl85"]}, "outcome": "One saddle was found on the path.", "values": [{"quantity": "barrier", "definition": "The energy of the saddle less that of the adsorbed complex. The path itself starts 0.05 eV above the latter, and no barrier between those two was calculated.", "eV": {"r²SCAN+rVV10": 1.28, "CCSD(T) on a cluster": 1.38, "HSE06-D3(BJ)": 1.21, "rev-vdW-DF2": 1.22, "RPBE": 1.45, "ωB97M-V on a cluster": 1.46}, "agreement": "The slab's 3 methods with dispersion span 0.07 eV, or 5% of r²SCAN+rVV10's value.", "zero_point_term_to_add_eV": {"r²SCAN+rVV10": -0.1}}, {"quantity": "saddle's energy from the gas", "definition": "The energy of the saddle less that of the reactants apart. It's negative where the saddle lies below the gas's level.", "eV": {"r²SCAN+rVV10": 0.82, "CCSD(T) on a cluster": null, "HSE06-D3(BJ)": 0.55, "rev-vdW-DF2": 0.83, "RPBE": 1.87, "ωB97M-V on a cluster": 0.84}, "agreement": "The slab's 3 methods with dispersion agree on the sign, and span 0.28 eV, or 34% of r²SCAN+rVV10's value. RPBE, without dispersion, has the same sign as r²SCAN+rVV10.", "zero_point_term_to_add_eV": {"r²SCAN+rVV10": -0.08}}, {"quantity": "reverse barrier", "definition": "The energy of the saddle less that of the path's end.", "eV": {"r²SCAN+rVV10": 0.52, "CCSD(T) on a cluster": 0.7, "HSE06-D3(BJ)": 0.62, "rev-vdW-DF2": 0.54, "RPBE": 0.75, "ωB97M-V on a cluster": 0.77}, "agreement": "The slab's 3 methods with dispersion span 0.10 eV, or 19% of r²SCAN+rVV10's value.", "zero_point_term_to_add_eV": {"r²SCAN+rVV10": -0.08}}, {"quantity": "largest rise", "definition": "Each method's own largest rise from one state to a later one, between the reactants and the products, among the states that it calculated. In r²SCAN+rVV10 it's from the adsorbed complex to the saddle.", "eV": {"r²SCAN+rVV10": 1.28, "CCSD(T) on a cluster": 1.38, "HSE06-D3(BJ)": 1.21, "rev-vdW-DF2": 1.22, "RPBE": 1.87, "ωB97M-V on a cluster": 1.46}, "agreement": "The slab's 3 methods with dispersion span 0.07 eV, or 5% of r²SCAN+rVV10's value.", "zero_point_term_to_add_eV": {"r²SCAN+rVV10": -0.1}}, {"quantity": "adsorption energy", "definition": "The energy of the adsorbed complex less that of the reactants apart. It's negative where the gas binds, before it reacts. Only places near the reacting sites were searched.", "eV": {"r²SCAN+rVV10": -0.46, "CCSD(T) on a cluster": null, "HSE06-D3(BJ)": -0.67, "rev-vdW-DF2": -0.39, "RPBE": 0.43, "ωB97M-V on a cluster": -0.62}, "agreement": "The slab's 3 methods with dispersion agree on the sign, and span 0.28 eV, or 61% of r²SCAN+rVV10's value. RPBE, without dispersion, has the opposite sign to r²SCAN+rVV10.", "zero_point_term_to_add_eV": {"r²SCAN+rVV10": 0.02}}, {"quantity": "reaction energy", "definition": "The energy of the products apart less that of the reactants apart. It's negative where the step releases energy. The surface after was relaxed from this path's end, and may not be in its lowest form.", "eV": {"r²SCAN+rVV10": 0.62, "CCSD(T) on a cluster": null, "HSE06-D3(BJ)": 0.25, "rev-vdW-DF2": 0.58, "RPBE": 1.05, "ωB97M-V on a cluster": 0.36}, "agreement": "The slab's 3 methods with dispersion agree on the sign, and span 0.37 eV, or 60% of r²SCAN+rVV10's value. RPBE, without dispersion, has the same sign as r²SCAN+rVV10.", "zero_point_term_to_add_eV": {"r²SCAN+rVV10": -0.05}}, {"quantity": "reaction energy before anything leaves", "definition": "The energy of the path's end less that of the reactants apart.", "eV": {"r²SCAN+rVV10": 0.29, "CCSD(T) on a cluster": null, "HSE06-D3(BJ)": -0.07, "rev-vdW-DF2": 0.3, "RPBE": 1.13, "ωB97M-V on a cluster": 0.07}, "agreement": "The slab's 3 methods with dispersion disagree on the sign, and span 0.37 eV, or 128% of r²SCAN+rVV10's value. RPBE, without dispersion, has the same sign as r²SCAN+rVV10.", "zero_point_term_to_add_eV": {"r²SCAN+rVV10": 0.0}}, {"quantity": "desorption energy of what leaves", "definition": "The energy of the products apart less that of the path's end. It includes the surface's relaxation afterwards, and no barrier to it was searched for.", "eV": {"r²SCAN+rVV10": 0.33, "CCSD(T) on a cluster": 0.27, "HSE06-D3(BJ)": 0.33, "rev-vdW-DF2": 0.29, "RPBE": -0.08, "ωB97M-V on a cluster": 0.29}, "agreement": "The slab's 3 methods with dispersion agree on the sign, and span 0.04 eV, or 12% of r²SCAN+rVV10's value. RPBE, without dispersion, has the opposite sign to r²SCAN+rVV10.", "zero_point_term_to_add_eV": {"r²SCAN+rVV10": -0.05}}], "rate_constants": {"about": "log₁₀ of rates in s⁻¹ over one saddle at one site, by harmonic transition-state theory. Each takes its method's energies, and r²SCAN+rVV10's quantum vibrations of the atoms that the zero-point terms cover, with those under 50 cm⁻¹ raised to that. The spread is that of the methods with dispersion. It isn't the whole error, since tunnelling, other paths, anharmonic motion and the other atoms' entropy are left out. None is given where a barrier is too low for the theory, or from a molecule that the method binds by under 3kT. They haven't been checked against measurements, and aren't rates of growth or etching.", "tables": [{"of": "From the gas over the saddle. It's for a free site and an ideal gas at 1 Torr, and holds while adsorbed molecules mostly desorb again. None is given where they would mostly fill the site.", "rates": [{"celsius": 100, "log10_per_second": {"r²SCAN+rVV10": -9.8, "HSE06-D3(BJ)": -6.2, "rev-vdW-DF2": -10.0, "RPBE": -24.0, "ωB97M-V on a cluster": -10.1}, "spread_in_decades": 3.9}, {"celsius": 200, "log10_per_second": {"r²SCAN+rVV10": -7.5, "HSE06-D3(BJ)": -4.6, "rev-vdW-DF2": -7.6, "RPBE": -18.7, "ωB97M-V on a cluster": -7.7}, "spread_in_decades": 3.1}, {"celsius": 300, "log10_per_second": {"r²SCAN+rVV10": -5.9, "HSE06-D3(BJ)": -3.6, "rev-vdW-DF2": -6.0, "RPBE": -15.2, "ωB97M-V on a cluster": -6.1}, "spread_in_decades": 2.5}, {"celsius": 400, "log10_per_second": {"r²SCAN+rVV10": -4.8, "HSE06-D3(BJ)": -2.8, "rev-vdW-DF2": -4.9, "RPBE": -12.7, "ωB97M-V on a cluster": -5.0}, "spread_in_decades": 2.2}]}, {"of": "From the adsorbed complex over the saddle. The molecule can desorb instead, so this doesn't rank gases by how readily they react.", "rates": [{"celsius": 100, "log10_per_second": {"r²SCAN+rVV10": -3.4, "CCSD(T) on a cluster": null, "HSE06-D3(BJ)": -2.5, "rev-vdW-DF2": -2.5, "RPBE": null, "ωB97M-V on a cluster": -5.9}}, {"celsius": 200, "log10_per_second": {"r²SCAN+rVV10": 0.0, "CCSD(T) on a cluster": null, "HSE06-D3(BJ)": 0.8, "rev-vdW-DF2": 0.7, "RPBE": null, "ωB97M-V on a cluster": -1.9}}, {"celsius": 300, "log10_per_second": {"r²SCAN+rVV10": 2.3, "CCSD(T) on a cluster": null, "HSE06-D3(BJ)": 2.9, "rev-vdW-DF2": 2.9, "RPBE": null, "ωB97M-V on a cluster": 0.7}}, {"celsius": 400, "log10_per_second": {"r²SCAN+rVV10": 3.9, "CCSD(T) on a cluster": null, "HSE06-D3(BJ)": 4.4, "rev-vdW-DF2": 4.4, "RPBE": null, "ωB97M-V on a cluster": 2.5}}]}, {"of": "Backwards from the path's end over the saddle. The molecule can desorb instead, so this doesn't rank gases by how readily they react.", "rates": [{"celsius": 100, "log10_per_second": {"r²SCAN+rVV10": 5.7, "CCSD(T) on a cluster": 3.2, "HSE06-D3(BJ)": 4.3, "rev-vdW-DF2": 5.5, "RPBE": null, "ωB97M-V on a cluster": 2.3}, "spread_in_decades": 3.4}, {"celsius": 200, "log10_per_second": {"r²SCAN+rVV10": 6.9, "CCSD(T) on a cluster": 5.0, "HSE06-D3(BJ)": 5.9, "rev-vdW-DF2": 6.8, "RPBE": null, "ωB97M-V on a cluster": 4.3}, "spread_in_decades": 2.6}, {"celsius": 300, "log10_per_second": {"r²SCAN+rVV10": 7.7, "CCSD(T) on a cluster": 6.2, "HSE06-D3(BJ)": 6.9, "rev-vdW-DF2": 7.6, "RPBE": null, "ωB97M-V on a cluster": 5.5}, "spread_in_decades": 2.2}, {"celsius": 400, "log10_per_second": {"r²SCAN+rVV10": 8.3, "CCSD(T) on a cluster": 7.0, "HSE06-D3(BJ)": 7.6, "rev-vdW-DF2": 8.2, "RPBE": null, "ωB97M-V on a cluster": 6.4}, "spread_in_decades": 1.9}]}]}, "notes": ["A separate search over sites and conformers found no product of this equation alone that lies more than 0.05 eV below this path's.", "CCSD(T) on a cluster gave no energy for the arriving gas. Its T₁ diagnostic of 0.025 is too large for one reference to be trusted."], "states": {"about": "All of these are r²SCAN+rVV10's, unless a key names another method. An atom's number is its place in the cell, and a bonded neighbour is any atom within about 1.3 times the sum of the covalent radii, which at a saddle can be a mere contact. Energies count from the surface before the step, with any arriving gas far away. An imaginary wavenumber is from DFT's curvature along a direction that the optimiser's model gave, so its size is a lower limit. Stiff vibrations are the harmonic ones above 1300 cm⁻¹, of the atoms around the reacting bonds alone. Bader's charges are left out where their basins were doubtful, and on a slab with covalent bonds between like atoms, where their signs can mislead. Löwdin's are on another scale, and are too positive by the electrons that their orbitals miss, as their mean shows. A slab's gap and edges are those of the whole thin slab at its k-points, surface states and underside included, so they aren't the material's own. Those points omit Γ, so they can overstate even the slab's gap, and serve only to compare states. Where a molecule has no bound empty level, its LUMO is a state of its box. The dipole is the whole cell's, and is positive where its positive end is on top.", "in_order": [{"state": "the surface before the step", "is": "a minimum", "lengths_Å": {"Si49–H73": 1.49}, "stiff_vibrations_per_cm": [2055, 2159], "bonded_neighbours_Å": {"Si49": "H73 1.49, Si42 2.36, Ge41 2.40, Ge52 2.45", "H73": "Si49 1.49"}, "loewdin_charges_e": {"Si49": 0.2, "H73": -0.04, "mean of all atoms": 0.03}, "gap_eV": {"r²SCAN+rVV10": 1.68, "HSE06-D3(BJ)": 2.07}, "band_edges_from_the_vacuum_eV": {"r²SCAN+rVV10": {"highest_filled": -5.06, "lowest_empty": -3.38}, "HSE06-D3(BJ)": {"highest_filled": -5.27, "lowest_empty": -3.2}}, "dipole_e_Å": 0.01}, {"state": "the arriving gas", "is": "a molecule of MoO₂Cl₂", "lengths_Å": {"Mo81–Cl85": 2.25}, "bonded_neighbours_Å": {"Mo81": "O82 1.68, O83 1.68, Cl85 2.25, Cl84 2.25", "Cl85": "Mo81 2.25"}, "loewdin_charges_e": {"Mo81": 1.56, "Cl85": -0.27, "mean of all atoms": 0.04}, "homo_lumo_gap_eV": {"r²SCAN+rVV10": 4.18, "HSE06-D3(BJ)": 5.28}}, {"state": "the adsorbed complex", "is": "a minimum off the path, the lowest that was found with the gas whole, which may lie at another site", "energy_eV": -0.46, "lengths_Å": {"Mo81–Cl85": 2.26, "Mo81–H78": 2.59, "Mo81–H73": 2.89}, "stiff_vibrations_per_cm": [2057, 2178], "bonded_neighbours_Å": {"H73": "Si49 1.49", "H78": "Ge54 1.55", "Mo81": "O82 1.67, O83 1.69, Cl84 2.25, Cl85 2.26", "Cl85": "Mo81 2.26"}, "loewdin_charges_e": {"H73": -0.07, "H78": -0.09, "Mo81": 1.54, "Cl85": -0.27, "mean of all atoms": 0.03}, "gap_eV": {"r²SCAN+rVV10": 0.68, "HSE06-D3(BJ)": 1.14}, "dipole_e_Å": -0.05}, {"state": "the path's start", "is": "a minimum", "energy_eV": -0.42, "lengths_Å": {"H73–Cl85": 3.18, "Mo81–Si49": 4.13, "Si49–H73": 1.49, "Mo81–Cl85": 2.25}}, {"state": "the saddle", "is": "a saddle", "energy_eV": 0.82, "lengths_Å": {"H73–Cl85": 1.53, "Mo81–Si49": 2.68, "Si49–H73": 1.89, "Mo81–Cl85": 2.64}, "angles_deg": {"Si49–H73–Cl85": 156, "Mo81–Cl85–H73": 51, "H73–Si49–Mo81": 50, "Cl85–Mo81–Si49": 78}, "imaginary_wavenumber_per_cm": 493, "stiff_vibrations_per_cm": [2072], "bonded_neighbours_Å": {"Si49": "H73 1.89, Si42 2.35, Ge41 2.41, Ge52 2.46, Mo81 2.68", "H73": "Cl85 1.53, Si49 1.89, Mo81 2.07", "Mo81": "O82 1.68, O83 1.71, H73 2.07, Cl84 2.28, Cl85 2.64, Si49 2.68", "Cl85": "H73 1.53, Mo81 2.64"}, "loewdin_charges_e": {"Si49": 0.0, "H73": 0.13, "Mo81": 1.42, "Cl85": -0.24, "mean of all atoms": 0.03}, "gap_eV": {"r²SCAN+rVV10": 1.24, "HSE06-D3(BJ)": 1.76}, "dipole_e_Å": -0.34}, {"state": "the path's end", "is": "a minimum", "energy_eV": 0.29, "lengths_Å": {"H73–Cl85": 1.3, "Mo81–Si49": 2.53, "Si49–H73": 3.82, "Mo81–Cl85": 3.75}, "stiff_vibrations_per_cm": [2085, 2684], "bonded_neighbours_Å": {"Si49": "Si42 2.36, Ge41 2.43, Ge52 2.45, Mo81 2.53", "H73": "Cl85 1.30", "Mo81": "O83 1.69, O82 1.70, Cl84 2.27, Si49 2.53", "Cl85": "H73 1.30"}, "loewdin_charges_e": {"Si49": -0.1, "H73": 0.27, "Mo81": 1.4, "Cl85": -0.21, "mean of all atoms": 0.03}, "gap_eV": {"r²SCAN+rVV10": 0.9, "HSE06-D3(BJ)": 1.36}, "dipole_e_Å": -0.32}, {"state": "the surface after the step", "is": "a minimum", "lengths_Å": {"Mo81–Si49": 2.54}, "stiff_vibrations_per_cm": [2068], "bonded_neighbours_Å": {"Si49": "Si42 2.36, Ge41 2.42, Ge52 2.45, Mo81 2.54", "Mo81": "O82 1.68, O83 1.69, Cl84 2.27, Si49 2.54"}, "loewdin_charges_e": {"Si49": -0.12, "Mo81": 1.4, "mean of all atoms": 0.03}, "gap_eV": {"r²SCAN+rVV10": 1.0, "HSE06-D3(BJ)": 1.48}, "band_edges_from_the_vacuum_eV": {"r²SCAN+rVV10": {"highest_filled": -5.55, "lowest_empty": -4.56}, "HSE06-D3(BJ)": {"highest_filled": -5.76, "lowest_empty": -4.28}}, "dipole_e_Å": -0.32}, {"state": "the leaving gas", "is": "a molecule of HCl", "lengths_Å": {"H73–Cl85": 1.28}, "stiff_vibrations_per_cm": [2972], "bonded_neighbours_Å": {"H73": "Cl85 1.28", "Cl85": "H73 1.28"}, "loewdin_charges_e": {"H73": 0.28, "Cl85": -0.19, "mean of all atoms": 0.05}, "homo_lumo_gap_eV": {"r²SCAN+rVV10": 7.77, "HSE06-D3(BJ)": 8.29}}]}, "structures": {"about": "Positions in Å of the reacting groups and the atoms that hold them, with the vacuum along +z. The slab is periodic in its plane, so two bonded atoms may be printed a cell apart. The minima and saddles are r²SCAN+rVV10's.", "the path's start": "Ge41 4.23 4.08 13.96; Si42 7.00 6.84 13.84; Si49 6.09 5.06 15.10; Ge52 7.79 3.31 15.15; H73 5.79 5.48 16.50; Mo81 3.29 5.88 18.03; O82 4.35 7.18 18.08; O83 2.88 5.62 16.42; Cl84 1.43 6.38 19.19; Cl85 4.27 4.04 18.90", "the saddle": "Ge41 4.21 4.06 13.95; Si42 7.02 6.85 13.82; Si49 6.14 5.03 15.02; Ge52 7.84 3.26 15.12; H73 5.99 4.41 16.80; Mo81 4.79 6.07 17.08; O82 5.78 6.85 18.19; O83 4.50 7.19 15.82; Cl84 2.68 5.64 17.84; Cl85 5.36 3.65 17.97", "the path's end": "Ge41 4.20 4.06 13.94; Si42 7.00 6.84 13.80; Si49 6.10 5.07 15.07; Ge52 7.81 3.31 15.17; H73 5.95 3.72 18.64; Mo81 5.08 6.08 17.15; O82 6.07 5.62 18.45; O83 5.26 7.73 16.85; Cl84 2.90 5.50 17.41; Cl85 5.56 2.53 18.28"}, "run_times": ["search for the step's paths with the learned potential PET-MAD and D3(BJ) (85 atoms): 2,077 s on 16 vCPUs (AMD EPYC).", "first guesses at the step's saddles with the learned potential PET-MAD and D3(BJ) (85 atoms): 230 s on 16 vCPUs (AMD EPYC).", "searches for saddles and their ends with a learned potential, and not DFT, 3 runs (85 atoms): 33 to 87 s each on one shared H100.", "turning groups about their bonds, with no energies: 1 s on 4 vCPUs (AMD EPYC).", "relaxations with a learned potential, and not DFT, 2 runs (83 to 85 atoms): 17 to 22 s each on one shared H100.", "checks of the proposed structures with the learned potential PET-MAD and D3(BJ), 2 runs (85 atoms): 34 to 56 s each on 8 vCPUs (Intel Xeon).", "r²SCAN+rVV10 relaxation in our DFT code, with the learned potential PET-MAD choosing the steps, 10 runs (80 to 85 atoms): 62 to 115 s each on 16 vCPUs (AMD EPYC).", "r²SCAN+rVV10 single point in our DFT code, with a search for lower electronic states, 13 runs (80 to 85 atoms): 121 to 316 s each on 16 vCPUs (AMD EPYC, Intel Xeon).", "r²SCAN+rVV10 relaxation of a molecule in our DFT code, with the learned potential PET-MAD choosing the steps, 2 runs (2 to 5 atoms): 17 to 19 s each on 8 vCPUs (AMD EPYC, Intel Xeon).", "r²SCAN+rVV10 single point of a molecule in our DFT code, with a search for lower electronic states, 2 runs (2 to 5 atoms): 16 to 25 s each on 8 vCPUs (AMD EPYC).", "r²SCAN+rVV10 search for saddles and their ends in our DFT code, with the learned potential PET-MAD choosing the steps (85 atoms): 1,728 s on 16 vCPUs (AMD EPYC).", "search for the lowest product with the learned potential PET-MAD and D3(BJ) (85 atoms): 250 s on 16 vCPUs (AMD EPYC).", "rev-vdW-DF2 single point of a molecule in our DFT code, with a search for lower electronic states, 2 runs (2 to 5 atoms): 18 s each on 8 vCPUs (AMD EPYC).", "RPBE single point of a molecule in our DFT code, with a search for lower electronic states, 2 runs (2 to 5 atoms): 9 to 15 s each on 8 vCPUs (AMD EPYC, Intel Xeon).", "HSE06-D3(BJ) single point of a molecule in our DFT code, with a search for lower electronic states, 2 runs (2 to 5 atoms): 19 to 23 s each on 8 vCPUs (AMD EPYC, Intel Xeon).", "rev-vdW-DF2 single point in our DFT code, with a search for lower electronic states (80 atoms): 99 s on 16 vCPUs (AMD EPYC).", "RPBE single point in our DFT code, with a search for lower electronic states (80 atoms): 57 s on 16 vCPUs (AMD EPYC).", "HSE06-D3(BJ) single point in our DFT code, with a search for lower electronic states (80 atoms): 23 s on one H100.", "rev-vdW-DF2 single points on 4 structures in our DFT code, with a search for lower electronic states (85 atoms): 529 s on 16 vCPUs (Intel Xeon).", "RPBE single points on 4 structures in our DFT code, with a search for lower electronic states (85 atoms): 360 s on 16 vCPUs (AMD EPYC).", "HSE06-D3(BJ) single points on 4 structures in our DFT code, with a search for lower electronic states (85 atoms): 81 s on one H200.", "r²SCAN+rVV10 force constants by finite differences in our DFT code, 5 runs (80 to 85 atoms): 339 to 974 s each on 16 vCPUs (AMD EPYC).", "r²SCAN+rVV10 force constants by finite differences in our DFT code, 2 runs (2 to 5 atoms): 48 to 70 s each on 8 vCPUs (AMD EPYC, Intel Xeon).", "single points of a molecule or a capped cluster in HSE06-D3(BJ), ωB97M-V, r²SCAN+rVV10, in a triple-zeta basis, in our DFT code, 7 runs (2 to 19 atoms): 5 to 48 s each on 8 vCPUs (AMD EPYC).", "CCSD(T) of a molecule or a capped cluster in a triple-zeta basis, with MP2 in a quadruple-zeta one, in our DFT code, 2 runs (5 to 14 atoms): 16 to 38 s each on 16 vCPUs (AMD EPYC).", "CCSD(T) of a molecule or a capped cluster in a triple-zeta basis, with MP2 in a quadruple-zeta one, in our DFT code, 4 runs (17 to 19 atoms): 80 to 139 s each on 32 vCPUs (AMD EPYC).", "CCSD(T) of a molecule or a capped cluster in a triple-zeta basis, with MP2 in a quadruple-zeta one, in our DFT code (2 atoms): 4 s on 8 vCPUs (AMD EPYC)."]}